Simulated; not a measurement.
{"formula": "Fe2(OH)3Cl", "space_group": "C2/m", "property": "dielectric response", "method": {"name": "r²SCAN+U (U = 2.5 eV on Fe) finite displacements for the vibrations and the Born charges, by forces and Berry phases, and HSE06 perturbation theory for the electronic permittivity, at 0 K, in its magnetic order", "program": "dft", "known_error": "In our tests of this method on magnetic insulators in which HSE06 gave a value, most of them with a U, the electronic permittivity was typically 5% from the measured one (12 crystals, whose mean errors reached 10%), and the static one typically 7% (15, many measured at room temperature, whose mean errors reached 21%), but no tested crystal was molecular or hydrogen-bonded."}, "notes": ["Perturbation theory here doesn't take r²SCAN with spin, so the electronic permittivity is HSE06's, on the same structure.", "Harmonic stretches of bonds to H lie several per cent above the real ones.", "The indices and the reflectance, at normal incidence, hold well below the gap and above the vibrations, and the polarisability is by Clausius and Mossotti's relation. A single permittivity is a mean over directions, and the single index and the reflectance follow from the mean electronic permittivity. The principal indices are listed lowest first, and the birefringence is their spread.", "Tensors have x along a and y in the plane of a and b, and a Born tensor is that of the atom at its site's listed position, with a row for each direction of the field. An element's sites are numbered in the structure's order.", "The listed frequencies are harmonic, at Γ and transverse, with each degenerate set given once, and a negative one is imaginary. Stability away from Γ wasn't calculated.", "The remaining notes are on the crystal's structure and ground state.", "In our tests on oxides, the gap in r²SCAN with a U missed measured ones by 0.5 eV on average, and was about as often too wide as too narrow.", "r²SCAN+U can choose the wrong magnetic order, or give one to a crystal that really has none.", "With a U, an order of the d orbitals can distort a crystal far more than it really does."], "caution": "Some of these results are doubtful; see the notes after them.", "structure": {"cell": {"a": 10.452, "b": 7.084, "c": 6.349, "beta": 119.04}, "sites": [["Fe", "2a", 0, 0, 0], ["Fe", "2c", 0, 0, 0.5], ["Fe", "4e", 0.25, 0.25, 0], ["O", "4i", 0.2275, 0, 0.1694], ["O", "8j", 0.0328, 0.1988, 0.7652], ["H", "4i", 0.2683, 0, 0.3423], ["H", "8j", 0.0342, 0.3035, 0.2747], ["Cl", "4i", 0.2888, 0, 0.7265]], "relaxed_in": "r²SCAN+U (U = 2.5 eV on Fe)", "starting_structure": "a calculated one from the Materials Cloud three-dimensional crystals database, as copied in the data set Massive Atomic Diversity"}, "values": {"static_permittivity": null, "electronic_permittivity": 2.99, "ionic_permittivity": null, "refractive_index": 1.73, "principal_refractive_indices": [1.716, 1.72, 1.752], "birefringence": 0.037, "reflectance_below_the_gap": 0.071, "electronic_polarisability_Å3_per_formula_unit": 9.79, "static_permittivity_tensor": null, "electronic_permittivity_tensor": [[3.06, 0, -0.04], [0, 2.94, 0], [-0.04, 0, 2.97]], "born_charges_e": [{"site": "Fe1", "mean": 2.03, "tensor": [[2.53, 0, -0.1], [0, 1.72, 0], [-0.06, 0, 1.85]]}, {"site": "Fe2", "mean": 2.18, "tensor": [[1.85, 0, -0.04], [0, 1.88, 0], [-0.05, 0, 2.82]]}, {"site": "Fe3", "mean": 2.17, "tensor": [[2.2, 0.37, 0.21], [0.36, 2.34, 0.24], [0.23, 0.27, 1.97]]}, {"site": "O1", "mean": -1.45, "tensor": [[-1.53, 0, 0.09], [0, -1.5, 0], [-0.01, 0, -1.31]]}, {"site": "O2", "mean": -1.49, "tensor": [[-1.53, -0.01, -0.1], [-0.08, -1.38, -0.14], [-0.06, -0.19, -1.56]]}, {"site": "H1", "mean": 0.43, "tensor": [[0.36, 0, -0.18], [0, 0.27, 0], [-0.14, 0, 0.66]]}, {"site": "H2", "mean": 0.45, "tensor": [[0.6, 0.27, 0.03], [0.22, 0.47, 0.01], [0, -0.01, 0.29]]}, {"site": "Cl", "mean": -1.19, "tensor": [[-1.36, 0, 0.09], [0, -1.09, 0], [0.09, 0, -1.12]]}], "infrared_active_frequencies_cm-1": [87, 89, 100, 133, 133, 156, 160, 169, 177, 185, 189, 279, 295, 304, 335, 356, 398, 404, 432, 446, 448, 664, 670, 726, 769, 816, 836, 3707, 3711, 3725], "permittivity_that_each_adds": null, "other_optical_frequencies_cm-1": [-85, 126, 130, 159, 237, 247, 315, 316, 386, 409, 427, 430, 596, 648, 718, 794, 803, 837, 3702, 3709, 3725], "highest_polar_longitudinal_frequency_cm-1": 3741}, "ground_state": {"method": "r²SCAN+U", "program": "dft", "energy_above_hull_meV_per_atom": 0, "magnetic_order": "ferrimagnetic"}, "notes_on_the_results": {"notes": ["The static permittivity is too unsure to count as a result. A vibration at Γ is imaginary, at 85i cm⁻¹, so in r²SCAN+U the crystal would distort, unless zero-point motion or heat holds it. The ions' response holds only at a minimum. Moving the atoms along the vibration at 85i cm⁻¹ would lower the space group to P-1. As calculated, the static permittivity would be 5.79 along b, and from 5.95 to 7.20 in the plane of a and c, with a mean of 6.31.", "The lowest optical vibration's kinetic energy is 91% O, and the highest one's 94% H.", "By site, the lowest vibration's kinetic energy is 68% O2 and 23% O1.", "The structure's symmetry forbids piezoelectricity.", "For comparison, the crystal was relaxed again and calculated wholly in PBEsol, with a U of 3.5 eV on Fe. Its volume there is 2.7% smaller. Its gap on the k-mesh is then 2.37 eV. That gives a mean electronic permittivity of 3.42 and no firm static one, with the lowest vibration at 186i cm⁻¹. That relaxation, and any run in PBEsol with phonons or Berry phases, count in this record's times, but not in its values.", "The remaining notes are on the crystal's structure and ground state.", "The crystal's relaxation began in space group R-3m with 18 atoms in the primitive cell, and didn't keep that symmetry.", "Its opposed Fe moments are equal, as in an antiferromagnet, and it counts as ferrimagnetic only because no symmetry relates their sites."]}, "run_times": {"this_property": ["r²SCAN+U finite-difference Γ-point phonons with their ground state (18 atoms, 75 k-points, spin-polarised): 30 min on 16 vCPUs (Intel Xeon).", "r²SCAN+U single point with Berry-phase polarisation, 32 runs (18 atoms, 5×5×5 k-mesh, spin-polarised): 10 to 58 s each on 16 vCPUs, summing to 16 min.", "HSE06 single point (18 atoms, 24 k-points, spin-polarised): 2.8 min on 16 vCPUs (Intel Xeon).", "HSE06 DFPT permittivity and Born charges with their ground state (18 atoms, 24 k-points, further k-points of its own for the field's response, spin-polarised): 2.9 min on 32 vCPUs (Intel Xeon).", "PBEsol+U single point, 4 runs (18 atoms, spin-polarised): from 7 s (24 k-points, light settings) to 13 s (48 k-points) on 4 vCPUs (AMD EPYC), summing to 38 s.", "PBEsol+U single point (18 atoms, 192 k-points, spin-polarised): 16 s on 16 vCPUs (AMD EPYC).", "PBEsol+U search for the lowest filling of the orbitals, 2 runs (18 atoms, 16 k-points, spin-polarised, light settings): 11 to 20 s each on 4 vCPUs (AMD EPYC).", "PBEsol+U relaxation (18 atoms, 48 k-points, spin-polarised, 7 steps): 15 s on 16 vCPUs (AMD EPYC).", "PBEsol+U single point with band energies, 2 runs (18 atoms, 192 k-points, spin-polarised): 12 s (bands at 25 k-points) and 17 s (bands at 97 k-points) on 16 vCPUs (AMD EPYC).", "PBEsol+U DFPT Γ-point phonons, permittivity and Born charges with their ground state (18 atoms, 80 k-points, 96-point k-mesh for the field's response in a reduced basis, 288-point k-mesh for the sum of the electric susceptibility, spin-polarised): 6.0 min on 16 vCPUs (AMD EPYC).", "Together these used 17 vCPU-hours."]}}